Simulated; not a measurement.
{"formula": "Ba2Pd6ZnGa", "space_group": "C2/m", "property": "plasma frequency and Fermi velocity", "method": {"name": "r²SCAN", "program": "The DFT code and BoltzTraP2 26.3.1", "known_error": "In our tests on 28 metals, its plasma frequencies missed the measured ones by 13% in the median and were mostly too high, most of all in the magnets Fe and FeSn, at 1.7 and 2.6 times the measured."}, "notes": ["BoltzTraP2 interpolated the bands from 746 irreducible k-points. The sums over the Fermi surface are at 300 K, without spin–orbit coupling. The plasma frequency is Drude's, unscreened. All electrons are taken to have one mean free path λ, which isn't calculated. Correlations that make electrons heavier are left out."], "values": {"plasma_frequency_eV": 3.63, "rms_fermi_velocity_1e5_m_per_s": 6.14, "resistivity_times_mean_free_path_1e-16_ohm_m2": 23.4, "lowest_plasma_frequency_eV": 3.16, "highest_plasma_frequency_eV": 4.04, "resistivity_times_mean_free_path_along_best_axis_1e-16_ohm_m2": 18.9, "resistivity_times_mean_free_path_along_worst_axis_1e-16_ohm_m2": 30.5}, "structure": {"cell": {"a": 12.353, "b": 5.623, "c": 8.379, "beta": 131.97}, "sites": [["Ba", "4i", 0.2539, 0, 0.8007], ["Pd", "4i", 0.2499, 0, 0.3927], ["Pd", "8j", 0.017, 0.2477, 0.2715], ["Zn", "2a", 0, 0, 0], ["Ga", "2d", 0, 0.5, 0.5]], "relaxed_in": "r²SCAN", "starting_structure": "a calculated one from the Alexandria database"}, "ground_state": {"method": "r²SCAN", "program": "dft", "energy_above_hull_meV_per_atom": 67, "magnetic_order": "none"}, "notes_on_the_results": {"notes": ["The plasma frequency is 4.04 eV at 5° from c, 3.64 along b and 3.16 at 5° from the normal to the bc plane, with a root mean square of 3.63. On their own k-mesh, these sums have 0.29 states per eV and atom at the Fermi level.", "The resistivity times λ is 18.9 × 10⁻¹⁶ Ω m² at 4° from c, 23.4 along b and 30.5 at 4° from the normal to the bc plane, with a harmonic mean of 23.4."]}, "run_times": {"this_property": ["r²SCAN single point with band energies, 5 runs (10 atoms, 245 k-points): from 18 s (bands at 106 k-points) to 40 s (bands at 746 k-points) on 16 vCPUs (Intel Xeon), summing to 2.3 min.", "BoltzTraP2, band interpolation and Boltzmann transport, 3 runs (10 atoms, 3 bands): from 3 s (106 irreducible k-points) to 6 s (746 irreducible k-points) on 4 vCPUs (AMD EPYC), summing to 14 s.", "Together these used 38 vCPU-minutes."]}}